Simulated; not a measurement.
{"formula": "KCo(SeO4)2", "space_group": "P-3", "property": "magnetic ground state among collinear orders", "method": {"name": "r²SCAN+U (U = 2.3 eV on Co)", "program": "dft", "known_error": "On oxides and halides with a U in our tests, it told rightly whether a magnet has a net moment or is an antiferromagnet in 158 of 184, missed measured ordered moments by 0.3 μB on average, and gave an order to 10 of 11 that really have none. Its competing phases and elements may have used any of our builds. Put on one zero, their energies agreed within 0.13 meV per atom in nine of ten, but about one magnetic run in fifty ended in another state."}, "notes": ["In a compound of low-spin Fe, Co or Ni without moments, the gap in r²SCAN+U can be too wide as well as too narrow."], "caution": "Some of these results are doubtful; see the notes after them.", "values": {"magnetic_order": "none", "kind_of_order_is_decided_in_this_method": false, "net_moment_μB_per_formula_unit": 0.0, "list_of_orders": [{"order": "spins opposed in none of the Co–Co pairs at 4.92 Å, none at 4.95 Å and all at 8.26 Å (3.1 μB on Co)", "energy_meV_per_magnetic_atom": 0.0}, {"order": "parallel spins (3.1 μB on Co)", "energy_meV_per_magnetic_atom": 0}, {"order": "spins opposed in all of the Co–Co pairs at 4.92 Å, half at 4.95 Å and all at 8.26 Å (3.1 μB on Co)", "energy_meV_per_magnetic_atom": 0.6}, {"order": "spins opposed in all of the Co–Co pairs at 4.92 Å, half at 4.95 Å and none at 8.26 Å (3.1 μB on Co)", "energy_meV_per_magnetic_atom": 0.6}]}, "structure": {"cell": {"a": 4.83, "c": 8.26}, "sites": [["K", "1a", 0, 0, 0], ["Co", "1b", 0, 0, 0.5], ["Se", "2d", "1/3", "2/3", 0.2998], ["O", "2d", "1/3", "2/3", 0.1039], ["O", "6g", 0.0197, 0.3253, 0.3606]], "relaxed_in": "r²SCAN+U (U = 2.3 eV on Co)", "starting_structure": "a calculated one, made by putting other elements into a structure from the Materials Project or the Crystallography Open Database and relaxing it with the learned potential PET-OMat"}, "ground_state": {"method": "r²SCAN+U", "program": "dft", "energy_above_hull_meV_per_atom": 19, "kind_of_order_is_decided_in_this_method": false}, "notes_on_the_results": {"notes": ["A state with higher spins lies so close that the kind of order isn't decided.", "By their coarse meshes of k-points, the list's energies can be several meV off.", "Another structure of this formula, one from OQMD in space group C2/m, lies 8 meV per atom below the crystal.", "It has no moments but a trace, of 0.01 μB. Its two spins still fill differently shaped orbitals. That is a mixture of low and high spin, which this method can give near a spin crossover, and which may not be real.", "This is the lowest state found from ten collinear starts. The list's distances and energies, per Co, are from rougher runs with fewer k-points, on the structure relaxed from parallel spins. With the two compared states relaxed and with the full k-points, this state lies 28 meV per Co below parallel spins. The list leaves out further states.", "In r²SCAN+U, the closest state found with a higher spin on all of its Co lies 28 meV per such Co above the ground state. The balance between spin states depends strongly on the U, so the real crystal may be in another.", "Its competing phases had fewer starts in their searches, so one with Co may have a lower state too, which would raise the energy above the hull."]}}